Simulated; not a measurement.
{"formula": "Ca2AgPuO6", "space_group": "C2/m", "property": "band gap", "method": {"name": "HSE06, without phonons or spin–orbit coupling", "program": "dft", "known_error": "We have no test on such magnets, and in our tests on four magnetic dioxides of actinides HSE06 missed the measured gap by 0.3 eV on average."}, "notes": ["Whether the gap is direct is judged in the zone of the magnetic cell, which is twice as large as the crystal's primitive cell and folds its bands.", "Spin–orbit coupling, which is left out, splits a partly filled f shell, and may change this gap markedly.", "The remaining notes are on the crystal's structure and ground state.", "A partly filled 5f shell has several states in r²SCAN, and a calculation can end in one that is up to 0.1 eV per atom above the lowest, with another gap and another ranking of the magnetic orders.", "r²SCAN puts the filled 5f levels of plutonium too high and the empty ones too low, so the real gap may be much wider than r²SCAN's, as it was by 1.5 to 2 eV in our tests of three dioxides.", "r²SCAN can choose the wrong magnetic order, or give one to a crystal that really has none."], "caution": "The crystal's structure or ground state is in some doubt; see the notes after the results.", "structure": {"cell": {"a": 10.479, "b": 5.748, "c": 5.684, "beta": 122.05}, "sites": [["Ag", "2a", 0, 0, 0], ["Ca", "4i", 0.25, 0, 0.7043], ["Pu", "2d", 0, 0.5, 0.5], ["O", "4i", 0.3051, 0, 0.1524], ["O", "8j", 0.0845, 0.2587, 0.3552]], "relaxed_in": "r²SCAN", "starting_structure": "a calculated one from the Alexandria database"}, "values": {"band_gap_eV": 1.63, "gap_type": "indirect", "least_direct_gap_eV": 1.73, "band_gap_with_spin_orbit_eV": null}, "ground_state": {"method": "r²SCAN", "program": "dft", "energy_above_hull_meV_per_atom": 58, "band_gap_eV": 0.71, "band_gap_with_spin_orbit_eV": 0.52, "magnetic_order": "antiferromagnetic"}, "notes_on_the_results": {"notes": ["HSE06 with spin–orbit coupling isn't set up here for magnets. The change that the coupling makes in r²SCAN would leave a gap of 1.44 eV, but what it does to this partly filled shell there needn't hold in HSE06.", "The remaining notes are on the crystal's structure and ground state.", "The ground state's moments on plutonium are the spins alone, without the orbital moments that spin–orbit coupling brings. The real moments on plutonium, and their order, may be quite different, or they may vanish."]}, "run_times": {"this_property": ["HSE06 single point with band energies, 2 runs (20 atoms, 24 k-points, bands at 7 k-points, spin-polarised): 4.7 to 5.6 min each on 16 vCPUs (AMD EPYC).", "PBEsol+U single point, 2 runs (20 atoms, 8 k-points, spin-polarised): 35 to 40 s each on 4 vCPUs (Intel Xeon).", "PBEsol+U search for the lowest filling of the orbitals (20 atoms, 8 k-points, spin-polarised, light settings): 3.5 min on 4 vCPUs (Intel Xeon).", "Together these used 3.1 vCPU-hours."]}}